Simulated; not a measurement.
{"formula": "Y2VMoSi2C", "space_group": "Cm", "property": "Bader charges", "method": {"name": "r²SCAN, with Bader's analysis of the density", "program": "our DFT code", "known_error": "In our tests on over 100 crystals, our DFT code's and VASP's mean charges of an element differed by 0.01 e in the median, and by about 0.3 e at most, in perchlorates, where our DFT code's match a calculation with all the electrons."}, "notes": ["Sites are numbered by element in the order of the structure's list, and are given only where an element's atoms differ by 0.05 e or more.", "A Bader charge is not an oxidation state: in a salt it's usually smaller, and in an alloy it also counts how the atoms share the space.", "Our own script averages the atoms' charges, and gives any maximum of the density on a bond between two like atoms of a non-metal or metalloid to those atoms.", "Electrons between the atoms, as in an electride, count as an atom's unless the density has a maximum there."], "structure": {"cell": {"a": 10.912, "b": 3.79, "c": 7.108, "beta": 125.11}, "sites": [["Y", "2a", 0, 0, 0], ["Y", "2a", 0.1444, 0, 0.5844], ["V", "2a", 0.3664, 0, 0.216], ["Mo", "2a", 0.78, 0, 0.3739], ["Si", "2a", 0.4402, 0, 0.6294], ["Si", "2a", 0.7079, 0, 0.9599], ["C", "2a", 0.5672, 0, 0.2901]], "relaxed_in": "r²SCAN", "starting_structure": "a calculated one from the Open Quantum Materials Database"}, "values": {"mean_charges_e": {"Y": 1.71, "V": 0.92, "Mo": 0.07, "Si": -1.27, "C": -1.86}, "charges_of_unlike_sites_e": {"Si1": -1.19, "Si2": -1.36}, "mean_basin_volumes_Å3": {"Y": 15.0, "V": 11.5, "Mo": 18.3, "Si": 22.6, "C": 15.3}}, "ground_state": {"method": "r²SCAN", "program": "our DFT code", "energy_above_hull_meV_per_atom": 18, "magnetic_order": "none"}, "run_times": {"this_property": ["Our DFT code, r²SCAN single point with Bader charges (7 atoms, 756 k-points): 16 s on 16 vCPUs (AMD EPYC)."]}}